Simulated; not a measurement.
{"formula": "SrNdAuTe3", "space_group": "Cmcm", "property": "refractive index and optical absorption", "method": {"name": "r²SCAN+rVV10 by independent particles, moved to HSE06's gap, without excitons, local fields, phonons or spin–orbit coupling", "program": "our DFT code", "known_error": "We have no test with 4f electrons held in the core, and in our tests on 54 other crystals with direct gaps over 1.2 eV, it missed the refractive index measured below the gap by 3% on average."}, "notes": ["If p, d or f levels of Au and Te form a band edge, spin–orbit coupling mixes them, which can brighten a weak or forbidden transition, though not one that parity forbids, and can shrink the spread between polarisations. The 4f electrons of Nd are held in the core, so every transition from or to them is missing, and the real crystal can absorb light below these onsets.", "The onsets share the error of HSE06's gap. In our tests on six semiconductors with 4f electrons in the core, HSE06's gap was narrower than the measured one, mostly an edge of absorption, by 0.35 eV on average and by up to 0.6.", "The remaining notes are on the crystal's structure and ground state.", "Nd is calculated as trivalent, with its 4f electrons held in the core, so their moment and levels are left out. Its PAW file is pslibrary's, regenerated with an added f projector that was set by agreement with VASP.", "Without spin–orbit coupling, a narrow gap in r²SCAN+rVV10 of a compound of Sb, Te, Hg or Tl can be too wide as well as too narrow.", "With spin–orbit coupling a gap in r²SCAN+rVV10 is usually too narrow, so it needn't be nearer the real one than the gap without.", "The ground state's values with spin–orbit coupling are our DFT code's without it, plus the changes that VASP finds in r²SCAN, since our DFT code can't add it with our PAW files that hold 4f electrons in the core."], "caution": "Some of these results are doubtful; see the notes after them.", "values": {"refractive_index_at_long_wavelengths": 3.04, "electronic_permittivity": 9.22, "refractive_index_at_589_nm": 3.56, "refractive_index_at_589_nm_by_polarisation": {"along a": 3.53, "along b": 3.55, "along c": 3.6}, "birefringence_at_long_wavelengths": 0.015, "birefringence_at_589_nm": 0.077, "abbe_number": null, "onset_of_direct_absorption_at_1_per_μm_eV": 1.51, "onset_above_band_gap_eV": 0.33, "onset_of_direct_absorption_at_10_per_μm_eV": 2.44, "direct_absorption_at_589_nm_per_μm": 5.0, "efficiency_of_an_ideal_solar_cell_0.5_μm_thick_by_direct_absorption_percent": 22.4}, "structure": {"cell": {"a": 4.41, "b": 14.735, "c": 11.54}, "sites": [["Sr", "4c", 0, 0.2386, 0.25], ["Nd", "4a", 0, 0, 0], ["Au", "4c", 0, 0.531, 0.25], ["Te", "4c", 0, 0.9105, 0.25], ["Te", "8f", 0, 0.3529, 0.5617]], "relaxed_in": "r²SCAN+rVV10", "starting_structure": "a calculated one from the Alexandria database"}, "ground_state": {"method": "r²SCAN+rVV10", "program": "our DFT code", "energy_above_hull_meV_per_atom": 30, "magnetic_order_without_4f_moments": "none"}, "notes_on_the_results": {"notes": ["Every transition is moved up by 0.37 eV, which makes the least direct gap 1.36 eV, as in HSE06. The band gap in HSE06 is 1.17 eV, and without phonons nothing is absorbed between the two.", "The transition across r²SCAN+rVV10's least direct gap, at Γ, is weak: its Kane energy 2|p|²/m is 0.02 eV, as a mean over polarisations (0.07 along a, 0.00 along b and 0.00 along c). The first transition at that point whose mean Kane energy is 1 eV or more lies 0.34 eV higher.", "Some polarisation reaches 1 per μm at 1.42 eV, and at 1.96 eV all of them do, a spread of 0.54 eV. By axis, it is first reached at 1.42 eV along a, 1.69 eV along b and 1.96 eV along c. In between, the strongest absorption falls back to 1.9 per μm, at 1.64 eV.", "Up to 8 eV, the mean ε₂, smoothed by 0.1 eV, has a peak of 15 at 3.3 eV.", "Light of 589 nm lies above the direct gap, so the index there is the real part of a complex one, which we haven't tested and which can change fast with the wavelength. The mean index rises by 0.3658 from 656 to 486 nm, for an Abbe number of 7.0, which doesn't count, since the crystal absorbs at or near those wavelengths.", "Sunlight (AM1.5G) offers 41.2 mA/cm² above the band gap of 1.17 eV, of which a film 500 nm thick on a mirror, with no reflection at its front, absorbs 27.9 by direct transitions. With only the radiative loss of a perfect absorber with that gap, a film's efficiency would be 22.4%.", "Spin–orbit coupling, which is left out, narrows the least direct gap by an estimated 0.20 eV, and may move the onsets by as much. The absorption at 589 nm could then be much stronger.", "The remaining notes are on the crystal's structure and ground state.", "The ground state's band edges weren't searched for again with spin–orbit coupling, so its gap with that may be too wide."]}, "run_times": {"this_property": ["Our DFT code, HSE06 single point with band energies (12 atoms, 48 k-points, bands at 2 k-points): 4.9 min on 16 vCPUs (Intel Xeon).", "Our DFT code, r²SCAN+rVV10 single point with independent-particle optics (12 atoms, 96 k-points, 174 bands, k·p interpolation between the k-points): 3.9 min on 4 vCPUs (Intel Xeon).", "Our DFT code, r²SCAN+rVV10 single point with independent-particle optics (12 atoms, 96 k-points, 1 k-point for the optics, 40 empty bands): 1.9 min on 4 vCPUs (Intel Xeon).", "Together these used 1.7 vCPU-hours."]}}